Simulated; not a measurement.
{"formula": "Li2SO4·H2O", "space_group": "P2_1", "property": "the electronic and static permittivities, Born charges and optical vibrations at Γ", "method": {"name": "the dielectric response, starting from the crystal as relaxed in LDA", "program": "our DFT code", "run_in": "LDA", "as_run": ["Our DFT code calculated the response to a field and the vibrations at Γ by perturbation theory in LDA, for the relaxed crystal."], "by_quantity": ["birefringence: LDA, of the electrons alone, at long wavelengths; in size", "refractive index: LDA, of the electrons alone, at long wavelengths"], "in_general": "Perturbation theory gives the electronic permittivity and, except in most magnets, the Born charges. Where it can't take the ground state's functional, another stands in. Harmonic vibrations give the ions' part. Against measurements, r²SCAN's electronic permittivity was typically 5% off (HSE06's 2%), at worst 31% high or 66% low, and the top frequency 3%. Across 120 crystals, r²SCAN's static permittivity was typically 4% off below 20, and 21% above. Our DFT code gives the electrons' response and force constants. A repeat uses VASP. Our own scripts take slopes where runs give only forces or Berry phases, impose symmetry and sum rules, find the modes, and apply Gonze and Lee's formulas."}, "notes": ["Our DFT code calculated the response to a field and the vibrations at Γ by perturbation theory in LDA, for the relaxed crystal."], "structure": {"cell": {"a": 5.352, "b": 4.662, "c": 7.996, "beta": 106.71}, "sites": [["Li", "2a", 0.0628, 0, 0.3954], ["Li", "2a", 0.1963, 0.5104, 0.0086], ["H", "2a", 0.4761, 0.8782, 0.3179], ["H", "2a", 0.492, 0.636, 0.5362], ["S", "2a", 0.2127, 0.0097, 0.7916], ["O", "2a", 0.0596, 0.1204, 0.6194], ["O", "2a", 0.107, 0.1294, 0.9288], ["O", "2a", 0.1875, 0.6935, 0.791], ["O", "2a", 0.4194, 0.9503, 0.4181], ["O", "2a", 0.4871, 0.0966, 0.8245]], "relaxed_in": "LDA", "starting_structure": "a measured one from the Crystallography Open Database"}, "values": {"electronic_permittivity": 2.37, "static_permittivity": 5.1, "refractive_index": 1.54, "birefringence": 0.046, "lowest_optical_vibration_at_Γ_in_cm⁻¹": 84, "highest_vibration_at_Γ_without_the_longitudinal_shift_in_cm⁻¹": 3354, "highest_vibration_at_Γ_with_the_longitudinal_shift_in_cm⁻¹": 3373}, "notes_on_the_results": {"notes": ["Electronic permittivity ε∞, with the ions held: 2.44 along b, and from 2.30 to 2.38 in the plane of a and c, with a mean of 2.37. Well below the gap and above the vibrations, the mean gives a refractive index of 1.540, and the birefringence is 0.046.", "Born charges in e, as means over directions, with their range over an element's sites: Li +1.03 to +1.07, H +0.62 to +0.64, S +3.44, O −1.42 to −1.17.", "Static permittivity, with the ions free and the cell held: 6.58 along b, and from 4.09 to 4.60 in the plane of a and c, with a mean of 5.09. Of the 2.72 that the ions add to the mean, 0.26 comes from the vibration at 84 cm⁻¹ (kinetic energy 84% O). The polar vibrations' mean frequency, weighted by what each adds and taken over inverse squares, is 206 cm⁻¹.", "Optical vibrations at Γ, without the longitudinal shift, run from 84 to 3354 cm⁻¹, and number 57. The lowest one's kinetic energy is 84% O, and the highest one's 93% H. With the field that a long polar wave brings, the highest frequency in any direction is 3373 cm⁻¹."]}, "run_times": {"this_calculation": ["Our DFT code, LDA DFPT Γ-point phonons, permittivity and Born charges with their ground state (20 atoms, 60 k-points): 88 s on 16 vCPUs (AMD EPYC)."]}}